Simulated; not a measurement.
{"formula": "CsRu(AsO4)2", "space_group": "P-3", "property": "relaxed structure and formation energy", "method": {"name": "r²SCAN", "program": "dft", "known_error": "On oxides and halides in our tests, it missed measured formation enthalpies by 0.07 eV per atom and volumes by 1% on average. Its competing phases and elements may have used any of our builds. Put on one zero, their energies agreed within 0.13 meV per atom in nine of ten, but about one magnetic run in fifty ended in another state."}, "notes": ["A learned potential took the relaxation's first steps, and DFT finished it. No distortion of lower symmetry was looked for, except any that an order of spins or orbitals brings, so the crystal may be unstable against one.", "The hull is built from a list of measured and predicted phases of these elements, in the same method. Most of those were relaxed by a learned potential and then loosely by DFT, which in a few left the potential's cell as it was.", "In our tests the cohesive energies of 22 transition metals missed by 0.4 eV per atom on average, and a compound carries its elements' errors in proportion.", "A label such as O1 counts that element's sites, in the structure's order.", "The formation energy is relative to bcc Cs, hcp Ru, black As (not its usual form) and O₂ molecules.", "Our list of phases has no other structure of this formula, so none was compared.", "Its gap is called direct or indirect in the zone of the magnetic cell, which is twice as large as the crystal's primitive cell and folds its bands.", "The calculation leaves out spin–orbit coupling, which is strong on Ru, and can change or remove the moments, and with them the order and any gap.", "r²SCAN can choose the wrong magnetic order, or give one to a crystal that really has none."], "caution": "Some of these results are doubtful; see the notes after them.", "values": {"formation_energy_eV_per_atom": -1.352, "energy_above_hull_meV_per_atom": 23, "cohesive_energy_eV_per_atom": 4.31, "band_gap_eV": 1.09, "gap_is_direct": false, "least_direct_gap_eV": 1.13, "density_g_per_cm3": 4.24, "volume_Å3_per_atom": 16.7, "magnetic_order": "antiferromagnetic", "kind_of_order_is_decided_in_this_method": true, "net_moment_μB_per_formula_unit": 0.0, "dimensions_of_bonding": 3, "is_polar": false, "nearest_neighbours_Å": {"As–O": 1.63, "Ru–O": 1.94, "Cs–O": 3.16}, "neighbours": {"Cs": "6 O at 3.16 Å [6 more O at 3.89 Å]", "Ru": "6 O at 1.94 Å [RuO₆ octahedron]", "As": "4 O (1 at 1.63 and 3 at 1.72 Å) [AsO₄ tetrahedron]", "O1": "1 As at 1.63 Å and 3 Cs at 3.16 Å", "O2": "1 As at 1.72 Å and 1 Ru at 1.94 Å (As–O–Ru 133°)"}, "lowest_mixture_of_other_formulas": [{"formula": "CsAs3O8", "space_group": "C2/c", "share_of_atoms": 0.5, "formation_energy_eV_per_atom": -1.452, "structure_is_from": "the Materials Project"}, {"formula": "Ru2O5", "space_group": "C2/c", "share_of_atoms": 0.292, "formation_energy_eV_per_atom": -1.031, "structure_is_from": "Alexandria"}, {"formula": "CsAsO3", "space_group": "P2_1/c", "share_of_atoms": 0.208, "formation_energy_eV_per_atom": -1.674, "structure_is_by_analogy": true}], "energy_above_that_mixture_meV_per_atom": 23}, "structure": {"cell": {"a": 4.966, "c": 9.383}, "sites": [["Cs", "1a", 0, 0, 0], ["Ru", "1b", 0, 0, 0.5], ["As", "2d", "1/3", "2/3", 0.315], ["O", "2d", "1/3", "2/3", 0.1411], ["O", "6g", 0.0261, 0.3285, 0.3794]], "relaxed_in": "r²SCAN", "before_relaxation": {"source": "a calculated one from the Alexandria database", "space_group": "P-3", "cell": {"a": 5.065, "c": 9.533}, "sites": [["Cs", "1a", 0, 0, 0], ["Ru", "1b", 0, 0, 0.5], ["As", "2d", "1/3", "2/3", 0.3159], ["O", "2d", "1/3", "2/3", 0.1411], ["O", "6g", 0.0255, 0.3264, 0.379]]}}, "notes_on_the_results": {"notes": ["Through its 6 O, Ru shares corners with 6 As. Through its 4 O, As shares corners with 3 Ru. That count leaves out Cs.", "A non-collinear magnetic order, of which none was calculated, is likely to be lower.", "Without a U, the gap in r²SCAN of a compound with moments on an open d shell can be several times too narrow."]}, "run_times": {"relaxation_and_ground_state": ["The learned potential PET-MAD, first guess at the structure, which DFT may not use (12 atoms): 15 s on 4 vCPUs (Intel Xeon).", "r²SCAN single point, 5 runs (12 atoms): from 4 s (108 k-points, light settings) to 7 s (144 k-points, spin-polarised, light settings) on 4 vCPUs (AMD EPYC), summing to 29 s.", "r²SCAN single point, 6 runs (spin-polarised): from 4 s (24 atoms, 75 k-points, light settings) to 35 s (24 atoms, 54 k-points, light settings) on 16 vCPUs, summing to 1.8 min.", "r²SCAN relaxation, 2 runs (spin-polarised): 11 s (12 atoms, 108 k-points, 6 steps) and 41 s (24 atoms, 128 k-points, 5 steps) on 16 vCPUs.", "r²SCAN single point with band energies, 2 runs (24 atoms, 128 k-points, spin-polarised): 25 s (bands at 67 k-points) and 30 s (bands at 108 k-points) on 16 vCPUs (AMD EPYC).", "Together these used 61 vCPU-minutes."]}}